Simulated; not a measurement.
{"formula": "Mn4Nb2O9", "space_group": "P-3c1", "property": "the electronic and static permittivities, Born charges and optical vibrations at Γ", "method": {"name": "the dielectric response, starting from the crystal as relaxed in BLYP", "program": "our DFT code", "run_in": "BLYP", "as_run": ["Our DFT code calculated the response to a field and the vibrations at Γ by perturbation theory in BLYP, for the relaxed crystal, in its magnetic order."], "by_quantity": ["birefringence: BLYP, of the electrons alone, at long wavelengths; in size", "refractive index: BLYP, of the electrons alone, at long wavelengths"], "in_general": "Perturbation theory gives the electronic permittivity and, except in most magnets, the Born charges. Where it can't take the ground state's functional, another stands in. Harmonic vibrations give the ions' part. Against measurements, r²SCAN's electronic permittivity was typically 5% off (HSE06's 2%), at worst 31% high or 66% low, and the top frequency 3%. Across 120 crystals, r²SCAN's static permittivity was typically 4% off below 20, and 21% above. Our DFT code gives the electrons' response and force constants. A repeat uses VASP. Our own scripts take slopes where runs give only forces or Berry phases, impose symmetry and sum rules, find the modes, and apply Gonze and Lee's formulas.", "caveats": ["In our tests r²SCAN's ε∞ was 7% above measurement in GaAs, but 29% in Cu₂O, whose band edge has d states."]}, "notes": ["Our DFT code calculated the response to a field and the vibrations at Γ by perturbation theory in BLYP, for the relaxed crystal, in its magnetic order."], "caution": "Some of these results are doubtful; see the notes after them.", "structure": {"cell": {"a": 5.347, "c": 14.648}, "sites": [["Mn", "4d", "1/3", "2/3", 0.016], ["Mn", "4d", "1/3", "2/3", 0.2987], ["Nb", "4c", 0, 0, 0.1419], ["O", "6f", 0.2829, 0, 0.25], ["O", "12g", 0.0202, 0.3338, 0.915]], "relaxed_in": "BLYP", "starting_structure": "a measured one from the Crystallography Open Database"}, "values": {"electronic_permittivity": 7.38, "static_permittivity": 27.1, "refractive_index": 2.717, "birefringence": 0.162, "lowest_optical_vibration_at_Γ_in_cm⁻¹": 55, "highest_vibration_at_Γ_without_the_longitudinal_shift_in_cm⁻¹": 674, "highest_vibration_at_Γ_with_the_longitudinal_shift_in_cm⁻¹": 674}, "notes_on_the_results": {"notes": ["Electronic permittivity ε∞, with the ions held: 7.67 in the plane of a and b and 6.80 along c, with a mean of 7.38. Well below the gap and above the vibrations, the mean gives a refractive index of 2.717, and the birefringence is 0.162, with the lower index for a field along c. In BLYP, whose gaps are usually too narrow, the least direct gap is only 1.42 eV, so the index and the figures that follow from it may be too large. In our tests r²SCAN's ε∞ was 7% above measurement in GaAs, but 29% in Cu₂O, whose band edge has d states.", "Born charges in e, as means over directions: Mn1 +2.82, Mn2 +2.43 (principal values +1.80, +2.74 and +2.74), Nb +5.93, O1 −2.54 (principal values −3.21, −2.70 and −1.70), O2 −2.46 (principal values −4.16, −1.84 and −1.37).", "Static permittivity, with the ions free and the cell held: 25.5 in the plane of a and b and 30.3 along c, with a mean of 27.1. Of the 19.7 that the ions add to the mean, 2.94 comes from the vibration at 183 cm⁻¹ (kinetic energy 80% Mn and 20% O), 2.67 from that at 202 cm⁻¹ (54% O, 34% Mn and 13% Nb) and 2.20 from that at 245 cm⁻¹ (62% O and 36% Nb). The lowest vibration that adds 0.1 or more is at 56 cm⁻¹ (45% Mn, 33% Nb and 22% O), and adds 0.67. The polar vibrations' mean frequency, weighted by what each adds and taken over inverse squares, is 164 cm⁻¹.", "Optical vibrations at Γ, without the longitudinal shift, run from 55 to 674 cm⁻¹, and number 87. The lowest one's kinetic energy is 40% Mn, 33% Nb and 26% O, and the highest one's 95% O. With the field that a long polar wave brings, the polar vibrations reach 663 cm⁻¹ at most, so the highest frequency is still the 674 of one that isn't polar."], "on_the_method": {"caveats": ["In BLYP, whose gaps are usually too narrow, the least direct gap is only 1.42 eV, so the index and the figures that follow from it may be too large."]}}, "run_times": {"this_calculation": ["Our DFT code, BLYP DFPT Γ-point phonons, permittivity and Born charges with their ground state (30 atoms, 72 k-points, 72-point k-mesh for the field's response in a reduced basis, spin-polarised): 35 min on 16 vCPUs (AMD EPYC)."]}}